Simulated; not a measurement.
{"formula": "Hf4C2As", "space_group": "Cmcm", "property": "plasma frequency and Fermi velocity", "method": {"name": "r²SCAN", "program": "The DFT code and BoltzTraP2 26.3.1", "known_error": "In our tests on 28 metals, its plasma frequencies missed the measured ones by 13% in the median and were mostly too high, most of all in the magnets Fe and FeSn, at 1.7 and 2.6 times the measured."}, "notes": ["BoltzTraP2 interpolated the bands from 430 irreducible k-points. The sums over the Fermi surface are at 300 K, without spin–orbit coupling. The plasma frequency is Drude's, unscreened. All electrons are taken to have one mean free path λ, which isn't calculated. Correlations that make electrons heavier are left out."], "structure": {"cell": {"a": 3.418, "b": 11.042, "c": 11.526}, "sites": [["Hf", "4a", 0, 0, 0], ["Hf", "4c", 0, 0.4263, 0.25], ["Hf", "8f", 0, 0.2637, 0.6076], ["C", "8f", 0, 0.3646, 0.0628], ["As", "4c", 0, 0.1079, 0.25]], "relaxed_in": "r²SCAN", "starting_structure": "a calculated one from the Alexandria database"}, "values": {"plasma_frequency_eV": 3.03, "rms_fermi_velocity_1e5_m_per_s": 4.63, "resistivity_times_mean_free_path_1e-16_ohm_m2": 26.1, "lowest_plasma_frequency_eV": 2.23, "highest_plasma_frequency_eV": 3.7, "resistivity_times_mean_free_path_along_best_axis_1e-16_ohm_m2": 18.1, "resistivity_times_mean_free_path_along_worst_axis_1e-16_ohm_m2": 49.5}, "ground_state": {"method": "r²SCAN", "program": "dft", "energy_above_hull_meV_per_atom": 48, "magnetic_order": "none"}, "notes_on_the_results": {"notes": ["The plasma frequency is 3.70 eV along a, 2.96 along b and 2.23 along c, with a root mean square of 3.03. On their own k-mesh, these sums have 0.25 states per eV and atom at the Fermi level.", "The resistivity times λ is 18.1 × 10⁻¹⁶ Ω m² along a, 25.5 along b and 49.5 along c, with a harmonic mean of 26.1."]}, "run_times": {"this_property": ["r²SCAN single point with band energies, 5 runs (14 atoms, 216 k-points): from 8 s (bands at 68 k-points) to 35 s (bands at 430 k-points) on 16 vCPUs, summing to 1.7 min.", "BoltzTraP2, band interpolation and Boltzmann transport, 3 runs (14 atoms, 6 bands): from 3 s (68 irreducible k-points) to 4 s (430 irreducible k-points) on 4 vCPUs (AMD EPYC), summing to 10 s.", "Together these used 28 vCPU-minutes."]}}